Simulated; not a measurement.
{"formula": "Pb6MoO6(BO3)2", "space_group": "Cmcm", "property": "lattice thermal conductivity", "of": {"temperature_K": 600}, "method": {"name": "the phonons' Boltzmann equation with three-phonon, four-phonon and isotope scattering, and wave-like tunnelling between branches, on forces from r²SCAN+rVV10", "program": "The DFT code, phono3py 4.13 and FourPhonon 1.3, with our own scripts for the force constants", "known_error": "In our tests near 300 K, some in PBEsol, crystals that were too anharmonic for this method or had imaginary modes came out at 0.3 to 4 times the measured value."}, "notes": ["The crystal is taken as perfectly ordered, and any mixing of its elements on one kind of site, as in a solid solution, would usually lower the conductivity, and greatly if their masses differ widely.", "An element's sites are numbered in the order in which the structure lists them.", "Wavevectors q are in the reciprocal axes of the conventional cell.", "The vibrations are calculated without spin–orbit coupling, which can shift them with such heavy atoms.", "The remaining notes are on the crystal's structure and ground state.", "The gap in r²SCAN+rVV10 is typically 20 to 30% too narrow, by our tests."], "caution": "Some of these results are doubtful; see the notes after them.", "values": {"conductivity_W_per_m_K": null}, "structure": {"cell": {"a": 18.364, "b": 6.279, "c": 11.717}, "sites": [["Pb", "8g", 0.2074, 0.2017, 0.25], ["Pb", "16h", 0.1042, 0.2621, 0.5918], ["Mo", "4c", 0, 0.2295, 0.25], ["B", "8e", 0.2466, 0, 0], ["O", "8e", 0.1709, 0, 0], ["O", "8f", 0, 0.0684, 0.1264], ["O", "8g", 0.0774, 0.4008, 0.25], ["O", "8g", 0.1465, 0.8728, 0.25], ["O", "16h", 0.2164, 0.4428, 0.5971]], "relaxed_in": "r²SCAN+rVV10", "starting_structure": "a calculated one from the Materials Project"}, "ground_state": {"method": "r²SCAN+rVV10", "program": "dft", "energy_above_hull_meV_per_atom": 0, "magnetic_order": "none"}, "notes_on_the_results": {"notes": ["The conductivity isn't settled, since at 600 K the calculated widths of its phonons are on average 34.2% of their frequencies, counting none as over 100%, and we trust this perturbation theory only up to 8%. Without four-phonon scattering, whose calculated rates are unsure once they are so high, the mean width would be 9.7%. The fitted force constants give no imaginary phonon.", "The solution itself came to 0.66 W/(m K), as a mean over directions. That and the figures below may be far off, and count as no values. In our tests, crystals that were too anharmonic mostly came out at 0.4 to 0.9 times their measured conductivities, but CuI at 4 times. The force constants were fitted to the forces in 36 randomly displaced supercells, with Born charges found by perturbation theory with r²SCAN.", "By direction, the solution came to 0.65 W/(m K) along a, 0.61 along b and 0.70 along c.", "The heat capacity is 2.34 MJ/(m³ K). In displacements as large as classical thermal motion's, the cubic forces are 22% of the harmonic ones. The strongest bonds set that figure, which says little of a loosely held atom. Over all the modes, most of which carry little heat, the phonons' widths are on average 34.2% of their frequencies, and would be 9.7% without four-phonon scattering. Four-phonon collisions make 45% of the scattering of those that carry the heat.", "Half of the heat is carried by phonons below 40 cm⁻¹, and nine tenths below 512, in a spectrum that reaches 1305 and whose widest gap runs from 928 to 1182. Half is carried by free paths of over 0.44 nm, in modes that hold 2.6% of the heat capacity. Half is carried by phonons that are faster than 1.4 km/s, and half by those that live longer than 0.45 ps. These medians follow whichever modes still carry the heat, so more scattering can raise them.", "By frequency, in steps of 100 cm⁻¹ from zero, the shares of the heat are 60, 8, 7, 7, 6, 3, 1 and 4%, with 4% above 800. By branch, counted from the lowest at each wavevector, the first 6 carry 12, 21, 11, 6, 1 and 1%, and the other 120 together 49%.", "These are the 8 modes with the largest shares of the heat on this mesh of 126 wavevectors, each with its number of equivalent wavevectors, its frequency, speed and lifetime, and their joint share: branch 2 at q = (1/3, 1/7, 0), ×4, 17 cm⁻¹, 1.8 km/s, 5.2 ps, 4.7%; branch 3 at q = (1/3, 0, 0), ×2, 20 cm⁻¹, 3.1 km/s, 3.0 ps, 3.4%; branch 2 at q = (0, 1/7, 0), ×2, 15 cm⁻¹, 1.9 km/s, 4.9 ps, 2.9%; branch 2 at q = (1/3, 1/7, 1/3), ×8, 21 cm⁻¹, 1.9 km/s, 1.4 ps, 2.9%; branch 3 at q = (0, 1/7, 0), ×2, 23 cm⁻¹, 2.9 km/s, 1.9 ps, 2.9%; branch 2 at q = (0, 1/7, 1/3), ×4, 20 cm⁻¹, 1.5 km/s, 3.7 ps, 2.7%; branch 4 at q = (0, 0, 1/3), ×2, 28 cm⁻¹, 2.6 km/s, 1.2 ps, 1.9%; branch 1 at q = (1/3, 0, 1/3), ×4, 18 cm⁻¹, 1.9 km/s, 1.3 ps, 1.7%. The modes nearest Γ also stand for the longer waves that the mesh misses, so their shares, and those of the lowest frequencies, depend on the mesh. The four-phonon rates are sampled at random, so the lifetime and share of a mode that is scattered mostly that way can be far off.", "It would be 22% higher without four-phonon scattering, 1% higher with one isotope of each element, and the same by relaxation times. Tunnelling between modes gives 84% of it, or 0.55 W/(m K), which is left out of the shares of the heat above. In grains of 100 nm, whose walls scatter every phonon, it is 0.65 W/(m K), or 98% as much. That includes 0.55 W/(m K) of tunnelling, which was calculated again with the walls' scattering added to the modes' widths. Of the heat in those grains, tunnelling aside, half is carried below 43 cm⁻¹ and nine tenths below 559, and the lowest three branches carry 42%. With tunnelling, the conductivity within such a grain is 0.65 W/(m K) along a, 0.61 along b and 0.70 along c. Tunnelling isn't calculated again for the mean values without four-phonon scattering and with one isotope of each element, but is held at 0.55 W/(m K).", "By the fitted force constants, the lowest optical mode at Γ is 33 cm⁻¹, moving the atoms mostly along a, with 84% of its kinetic energy on Pb (46% on Pb2 and 38% on Pb1) and 10% on O; and the lowest mode of the waves that double the cell, at the zone-boundary point q = (1, 0, 0), is 14 cm⁻¹, moving the atoms mostly along c, with 89% of its kinetic energy on Pb (54% on Pb2 and 35% on Pb1). Under 40 cm⁻¹ the fit can be off by tens of cm⁻¹, and can hide a weak instability. A mode can be low because its atoms are heavy, so these shares needn't show which atom is held most loosely.", "At 600 K its phonons are strongly damped. Heat then also shifts their frequencies, which is left out, and can change the value by a third or more. The widths and the four-phonon share may be too high, and the conductivity too low, since the crystal has stiff bonds, with phonons up to 1305 cm⁻¹, and where such bonds swing, as in a molecular ion, this method can overstate four-phonon scattering.", "In its harmonic spectrum, by frozen waves, a mode at Γ or on the zone's boundary is too soft, beside the calculation's noise, to be sure of its frequency or that it's real."]}, "run_times": {"this_property": ["Drawing of randomly displaced supercells: 3 s on 4 vCPUs (Intel Xeon).", "r²SCAN+rVV10 single point, 40 runs: from 8 s (126 atoms, 1 k-point) to 2.2 min (210 atoms, 4 k-points) on 16 vCPUs, summing to 17 min.", "r²SCAN DFPT permittivity and Born charges with their ground state (42 atoms, 24 k-points, further k-points of its own for the field's response): 38 s on 16 vCPUs (AMD EPYC).", "phono3py and FourPhonon, phonon Boltzmann transport with three-phonon scattering and randomly sampled four-phonon processes, after a fit of force constants to given forces (42 atoms, 126 three-phonon q-points): 9.0 min on 16 vCPUs (Intel Xeon).", "Together these used 7.2 vCPU-hours."]}}